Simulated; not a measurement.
{"step": "CH3N(CH3)CHCH* → CH3N(CH2)CHCH* + H*", "face": "CoSi₂(110)", "about": "Part of a network of reactions for the thermal atomic layer deposition of CoSi2 on itself. The slab was cut from the crystal at rev-vdW-DF2's lattice (a = 5.349 Å), and is 7.6 Å thick, with its lowest 60% of atoms held and Co and Si outermost. In rev-vdW-DF2 its surface energy is 16% above that of the lowest face that was tried, (111), at chemical potentials midway between those of the film's equilibria with its two neighbouring solids. In rev-vdW-DF2's tests of this slab with Cl, CO and an adatom, a finer k-mesh than the energies' moved an energy of adsorption by up to 0.03 eV (1.8%), a wider cell (where the site was the same) by 0.02 eV (1.3%), and more held layers by 0.03 eV (1.8%), where the percentages are of those energies' mean size.", "method": "Plane-wave PAW DFT in our DFT code. rev-vdW-DF2 made the structures and vibrations, from starts that learned potentials proposed, and r²SCAN+rVV10, optB88-vdW and RPBE are single points on those structures. optB88-vdW is close kin to rev-vdW-DF2, so their agreement shows little, and RPBE has no dispersion, so it binds large fragments too weakly. A star marks what is adsorbed. Each fragment is alone in its cell on a clean face, where a film that grows is crowded and rough. Energies are electronic, with no zero-point energy unless they say so. The slab is Co30Si60, with its lowest 54 atoms held, in a cell of 1.21 nm² by 25 Å, with a dipole correction. Its k-mesh is 2×2 shifted for structures and 3×3 shifted for energies, which are extrapolated from a Gaussian smearing of 0.2 eV. Each energy had a search for lower electronic states. rev-vdW-DF2's also tested for a magnet, and the other methods have spin only where it found one. Wavenumbers are with the slab held still, so by the reduced mass the stretch of a bond to one of its atoms is too low, by up to about half where that atom is much the lighter. Reactants and products are each at their lowest found, and apart, from runs that aren't among those timed here. Atoms count as bonded within 1.22 times the sum of their covalent radii plus 0.1 Å, and hollows of different stacking aren't told apart.", "search": "The learned potential PET-MAD began 18 scans and 40 guesses with the bonds half made, and refined the lowest, which it also tried at 24 other places. Another learned potential climbed from 32 copies of the lowest tops. DFT tried 2 of the lowest paths, and a lower one may exist. Moves between sites and conformers are taken to be faster than the step. One calculator jumped between all these structures, which is the likely cause of any warning on its trajectory's energy.", "known_errors": ["Against 15 barriers of small molecules on Ru, Rh, Ir and NiAl, derived from measurements (three are those of functionals that match molecular beams, one of them RPBE), the mean absolute error was 0.41 eV (46% of the mean size) in rev-vdW-DF2, 0.50 (55%) in r²SCAN+rVV10, 0.35 (39%) in optB88-vdW and 0.16 (18%) in RPBE. On average rev-vdW-DF2 put the 7 from the gas 0.56 eV (77%) too low, the 5 splittings on the surface 0.29 eV (31%) too low and the 3 recombinations 0.28 eV (22%) too high. In rev-vdW-DF2, 29 differences between them of over 0.2 eV (0.87 on average) were 58% off, and 86% had the right sign. So rev-vdW-DF2 missed our pass mark (0.2 eV and 25%, with differences under 50% off and 85% right in sign). RPBE met it. Trends between faces are barely tested. No measured case had a halogen, a precursor or a large ligand, or was on Mo or a silicide.", "A random 162 steps were searched again on PET-MAD alone, about three times as hard and from another seed. In rev-vdW-DF2 its top was over 0.1 eV lower (about 14% of a typical barrier) in 24, and that much higher in 11. Only 10 of the lower ones were converged saddles that lead to the products, and those were at most 0.5 eV lower.", "As a test of the program alone, VASP made r²SCAN+rVV10 single points on the same structures for 1099 steps of smaller fragments without spin. Its barriers differed from our DFT code's by a mean 0.004 eV (0.6% of their mean size), and by at most 0.03."], "outcome": "The top is a saddle that was converged on DFT's forces, with a negative curvature along its mode. DFT relaxations from its two sides gave the structures before and after it. Those could stop at 0.05 eV/Å, so either may be a shelf and no true minimum.", "top_above_the_reactants_eV": {"rev-vdW-DF2": 0.96, "r²SCAN+rVV10": 0.94, "optB88-vdW": 1.05, "RPBE": 1.17, "range": "0.23 eV, 22% of their mean size (0.11 eV without RPBE)"}, "reaction_energy_eV": {"rev-vdW-DF2": 0.16, "r²SCAN+rVV10": -0.05, "optB88-vdW": 0.23, "RPBE": 0.68, "range": "0.73 eV, 261% of their mean size (0.28 eV without RPBE)", "signs": "differ"}, "rates": {"about": "By transition-state theory, at kT/h over the highest in free energy of the top and the two sides, with no tunnelling, diffusion or count of equivalent paths. Where two fragments meet, a constant is per site, and is to be multiplied by both coverages. The adsorbate's atoms vibrate harmonically on a rigid slab, with imaginary modes and those under 50 cm⁻¹ raised to that, which understates the entropy of what is loosely bound.", "°C": [200, 300, 400], "forward": {"rev-vdW-DF2_zero_point_change_to_the_top_eV": -0.15, "rev-vdW-DF2_prefactor_over_the_top_at_300_°C_per_s": "1.1e+12", "log10_rate_constant_per_s": {"rev-vdW-DF2": [3.4, 4.9, 6.0], "r²SCAN+rVV10": [3.6, 5.1, 6.2], "optB88-vdW": [2.5, 4.2, 5.4], "RPBE": [1.2, 3.1, 4.5], "range": [2.4, 2.0, 1.7], "range_without_RPBE": [1.1, 0.9, 0.8]}}, "backward": {"rev-vdW-DF2_zero_point_change_to_the_top_eV": -0.02, "rev-vdW-DF2_prefactor_over_the_top_at_300_°C_per_s": "1.1e+14", "log10_rate_constant_per_s": {"rev-vdW-DF2": [5.6, 7.2, 8.3], "r²SCAN+rVV10": [3.6, 5.5, 6.8], "optB88-vdW": [5.4, 7.0, 8.1], "RPBE": [8.9, 9.9, 10.6], "range": [5.3, 4.4, 3.8], "range_without_RPBE": [2.0, 1.7, 1.5]}}}, "in_rev-vdW-DF2": {"apart": {"CH3N(CH3)CHCH*": "C to 1 Co and 1 Si; C to 1 Co", "CH3N(CH2)CHCH*": "C to 1 Co and 1 Si; C to 1 Co; N to 1 Si; C to 1 Si", "H*": "H to 1 Co and 1 Si"}, "along_the_path": {"before": {"eV_against_the_top_on_the_structures_mesh": -0.66, "parting_C6–H9_Å": 1.11, "bonded": "C to 1 Co and 1 Si; C to 1 Co"}, "top": {"eV_against_the_top_on_the_structures_mesh": 0.0, "parting_C6–H9_Å": 1.57, "bonded": "C to 1 Co and 1 Si; C to 1 Co; H to 1 Co"}, "after": {"eV_against_the_top_on_the_structures_mesh": -0.49, "parting_C6–H9_Å": 2.43, "bonded": "C to 1 Co and 1 Si; C to 1 Co; H to 1 Co and 1 Si"}}, "at_the_top": {"bonds_to_the_slab_Å": {"C1–Si(s)": [1.85], "C1–Co(s)": [2.15], "C6–Co(s)": [2.21], "H9–Co(s)": [1.53]}, "own_bonds_Å": {"C1–C3": 1.41, "C3–N5": 1.36, "N5–C6": 1.43, "N5–C10": 1.46}, "bader_charge_e": -0.73, "bader_charges_e": {"C1": -0.83, "C3": 0.42, "N5": -1.11, "C6": 0.21, "C10": 0.33}, "work_function_eV": {"clean": 5.09, "with_it": 4.05}, "d_band_centre_of_the_bonded_atoms_when_clean_eV": -1.17, "largest_move_of_a_slab_atom_Å": 0.16, "wavenumbers_cm-1": "974i 73 98 136 155 196 278 344 372 424 452 570 580 644 734 751 796 862 1007 1053 1095 1120 1171 1242 1269 1356 1392 1404 1427 1448 1490 1898 2892 2964 2990 3031 3042 3048 3049", "structure_Å": "C1 0.00 0.00 1.49; H2 -0.98 0.44 1.68; C3 1.01 0.22 2.44; H4 1.02 1.13 3.06; N5 1.95 -0.69 2.81; C6 1.96 -2.03 2.31; H7 2.53 -2.66 3.00; H8 0.94 -2.42 2.25; H9 3.16 -2.37 1.36; C10 3.17 -0.23 3.47; H11 3.46 -0.95 4.25; H12 3.00 0.76 3.91; H13 3.99 -0.15 2.73; Co(s) 0.98 1.34 0.13; Si(s) 0.36 -0.98 -0.05; Co(s) 2.28 -2.20 0.12"}}, "run_times": ["a search for a fragment's poses with the learned potential PET-MAD (103 atoms): 1,310 s on 16 vCPUs (Intel Xeon).", "a search for a step's saddles with the learned potential PET-MAD (103 atoms): 1,714 s on 16 vCPUs (AMD EPYC).", "rev-vdW-DF2 search for a saddle and its ends in our DFT code, with the learned potential PET-MAD choosing the steps (103 atoms): 567 s on 16 vCPUs (AMD EPYC).", "rev-vdW-DF2 relaxation of a slab in our DFT code (90 atoms): 25 s on 16 vCPUs (AMD EPYC).", "rev-vdW-DF2 single point on a slab in our DFT code, with a search for lower electronic states, 3 runs (90 to 103 atoms): 59 to 470 s each on 16 vCPUs (AMD EPYC, Intel Xeon).", "r²SCAN+rVV10 single point on a slab in our DFT code, with a search for lower electronic states, 2 runs (90 to 103 atoms): 132 to 203 s each on 16 vCPUs (AMD EPYC).", "optB88-vdW single point on a slab in our DFT code, with a search for lower electronic states, 2 runs (90 to 103 atoms): 115 to 154 s each on 16 vCPUs (Intel Xeon).", "RPBE single point on a slab in our DFT code, with a search for lower electronic states, 2 runs (90 to 103 atoms): 38 to 79 s each on 16 vCPUs (AMD EPYC, Intel Xeon).", "searches for saddles and their ends with a learned potential, and not DFT (103 atoms): 28 s on one shared H100.", "rev-vdW-DF2 force constants of an adsorbate by finite differences in our DFT code, 3 runs (103 atoms): 478 to 921 s each on 16 vCPUs (AMD EPYC, Intel Xeon)."]}